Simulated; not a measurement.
{"formula": "SrLa2Cr2O7", "space_group": "I4/mmm", "property": "phonon spectrum", "method": {"name": "harmonic phonons by finite displacements in r²SCAN+U", "program": "Our DFT code for the forces and phonopy 4.13 for the interpolation, with our own scripts for the force constants and sums", "known_error": "In our tests of r²SCAN, 11 of 136 crystals with a measured structure had an imaginary mode, and in 7 crystals whose lowest mode was at 20i to 73i cm⁻¹, VASP's lay within 9 cm⁻¹ of it."}, "notes": ["The force constants are from frozen waves at 5 distinct wavevectors, on a superlattice that is at least 7 Å across.", "Its magnetic state has less symmetry than its space group, as has any distortion that comes with it, which can split modes, and where it makes two kinds of one named point, the softer is listed.", "The LO–TO splitting is from Born charges and ε∞ found by perturbation theory in our DFT code with PBEsol+U, on the crystal as relaxed in PBEsol+U, with a U of 2.8 eV on Cr, so the longitudinal modes and the highest frequency are less sure than the rest.", "The optical frequencies at Γ are without the shift of the longitudinal modes.", "The zone's boundary is listed only where a wave doubles the cell.", "The dispersion's lines are in the reciprocal axes of the conventional cell, and run from Γ up to the wave that doubles the primitive cell. A point with * is interpolated, which is least sure for the lowest branches, and can make a real mode imaginary. At ζ = 0 the longitudinal modes have their shift for that direction. On a superlattice under 10 Å across, a low mode with * can be off by half or more, as one was in our test of HfVGe. The moments make some equivalent directions unlike. Each line is only one of those, and its indices don't say which.", "A negative frequency is an imaginary one.", "Wavevectors q are in the reciprocal axes of the conventional cell.", "The remaining notes are on the crystal's structure and ground state.", "In our tests on oxides, the gap in r²SCAN with a U missed measured ones by 0.5 eV on average, and was about as often too wide as too narrow.", "r²SCAN+U can choose the wrong magnetic order, or give one to a crystal that really has none."], "caution": "Some of these results are doubtful; see the notes after them.", "structure": {"cell": {"a": 3.894, "c": 20.166}, "sites": [["Sr", "2a", 0, 0, 0], ["La", "4e", 0, 0, 0.1798], ["Cr", "4e", 0, 0, 0.4041], ["O", "2b", 0, 0, 0.5], ["O", "4e", 0, 0, 0.2984], ["O", "8g", 0, 0.5, 0.1019]], "relaxed_in": "r²SCAN+U (U = 1 eV on Cr)", "starting_structure": "a guess, made by putting other elements into a known structure and scaling its cell"}, "values": {"has_imaginary_modes": true, "most_imaginary_frequency_cm-1": -36, "most_imaginary_at": "q = (1/2, 1/2, 0)", "highest_frequency_cm-1": 780, "optical_frequencies_at_gamma_cm-1": [84, 84, 84, 84, 150, 150, 152, 168, 168, 179, 205, 228, 228, 270, 281, 281, 286, 286, 312, 320, 353, 378, 378, 380, 380, 448, 499, 505, 607, 607, 607, 607, 716], "highest_longitudinal_frequency_at_gamma_cm-1": 752, "frequencies_at_zone_boundary_cm-1": {"q = (1/2, 1/2, 0)": [-36, 59, 94, 107, 111, 116, 116, 148, 152, 153, 154, 162, 172, 181, 230, 251, 260, 280, 337, 339, 350, 372, 380, 388, 400, 411, 415, 428, 430, 485, 494, 625, 637, 638, 769, 780], "q = (0, 0, 1)": [56, 56, 57, 57, 88, 88, 105, 112, 150, 150, 160, 160, 186, 214, 251, 251, 255, 255, 274, 294, 294, 311, 320, 378, 379, 380, 380, 437, 489, 490, 593, 607, 607, 607, 607, 757], "q = (1/2, 0, 1/2)": [80, 96, 97, 97, 109, 119, 137, 146, 149, 162, 180, 203, 208, 230, 261, 281, 287, 312, 320, 323, 328, 330, 334, 342, 372, 397, 399, 420, 451, 502, 510, 603, 603, 629, 731, 750]}, "dispersion_cm-1": {"(ζ, 0, 0)": {"ζ = 0": [0, 0, 0, 84, 84, 84, 84, 150, 153, 168, 168, 179, 205, 218, 228, 238, 270, 281, 281, 286, 286, 312, 320, 353, 378, 378, 380, 448, 448, 499, 505, 607, 607, 607, 713, 716], "ζ = 1/2*": [80, 96, 97, 97, 110, 122, 131, 140, 151, 176, 180, 194, 203, 237, 261, 276, 293, 312, 316, 325, 327, 331, 333, 340, 381, 385, 408, 415, 452, 500, 511, 603, 603, 629, 731, 750], "ζ = 1": [56, 56, 57, 57, 88, 88, 105, 112, 150, 150, 160, 160, 186, 214, 251, 251, 255, 255, 274, 294, 294, 311, 320, 378, 379, 380, 380, 437, 489, 490, 593, 607, 607, 607, 607, 757]}, "(ζ, ζ, 0)": {"ζ = 0": [0, 0, 0, 84, 84, 84, 84, 150, 153, 168, 168, 179, 205, 218, 228, 238, 270, 281, 281, 286, 286, 312, 320, 353, 378, 378, 380, 448, 448, 499, 505, 607, 607, 607, 713, 716], "ζ = 1/4*": [91, 96, 100, 107, 109, 115, 117, 143, 159, 164, 186, 201, 221, 230, 258, 258, 259, 271, 310, 318, 342, 346, 352, 370, 386, 391, 414, 415, 455, 490, 498, 612, 616, 625, 728, 742], "ζ = 1/2": [-36, 59, 94, 107, 111, 116, 116, 148, 152, 153, 154, 162, 172, 181, 230, 251, 260, 280, 337, 339, 350, 372, 380, 388, 400, 411, 415, 428, 430, 485, 494, 625, 637, 638, 769, 780]}, "(0, 0, ζ)": {"ζ = 0": [0, 0, 0, 84, 84, 84, 84, 150, 150, 168, 168, 175, 179, 210, 228, 228, 270, 281, 281, 286, 286, 312, 320, 378, 378, 380, 380, 448, 462, 505, 581, 607, 607, 607, 607, 752], "ζ = 1/2*": [30, 30, 56, 75, 75, 87, 87, 150, 150, 150, 164, 164, 186, 212, 236, 236, 270, 270, 272, 292, 292, 311, 320, 378, 378, 380, 380, 441, 474, 501, 587, 607, 607, 607, 607, 755], "ζ = 1": [56, 56, 57, 57, 88, 88, 105, 112, 150, 150, 160, 160, 186, 214, 251, 251, 255, 255, 274, 294, 294, 311, 320, 378, 379, 380, 380, 437, 489, 490, 593, 607, 607, 607, 607, 757]}}, "density_of_states": {"bin_width_cm-1": 40, "percent_of_modes": [0, 3, 14, 8, 9, 7, 7, 7, 8, 10, 6, 2, 5, 0, 0, 8, 0, 1, 4, 1], "percent_imaginary": "<0.1"}, "mean_frequency_cm-1": null, "zero_point_energy_meV_per_atom": null, "vibrational_entropy_J_per_K_mol_atoms": null, "isochoric_heat_capacity_J_per_K_mol_atoms": null}, "ground_state": {"method": "r²SCAN+U", "program": "our DFT code", "energy_above_hull_meV_per_atom": 18, "magnetic_order": "antiferromagnetic"}, "notes_on_the_results": {"notes": ["There are imaginary modes at 2 of the 5 wavevectors that were calculated. The lowest calculated mode is 36i cm⁻¹ at q = (1/2, 1/2, 0). It has 75% of its kinetic energy on O and 25% on La. O moves furthest. So the crystal would distort at 0 K, unless zero-point motion prevents it. Heat can make such a structure stable, which harmonic phonons can't show.", "The sums over the modes don't count as values, since they need every mode to be real. With every imaginary mode taken as a real one of the same size, the sums over the zone give a mean frequency of 316 cm⁻¹, a zero-point energy of 58.8 meV per atom, and at 298 K an entropy of 22.1 and a heat capacity of 20.1 J/(K·mol of atoms). The lowest gap in the spectrum runs from 593 to 603 cm⁻¹.", "The forces are those of its calculated antiferromagnetic order at 0 K."]}, "run_times": {"this_property": ["Our DFT code, r²SCAN+U single point, 54 runs (spin-polarised): from 42 s (24 atoms, 96 k-points) to 1.9 min (48 atoms, 48 k-points) on 16 vCPUs (AMD EPYC), summing to 70 min.", "Our DFT code, PBEsol+U single point (24 atoms, 36 k-points, spin-polarised): 26 s on 4 vCPUs (AMD EPYC).", "Our DFT code, PBEsol+U single point (24 atoms, 189 k-points, spin-polarised): 13 s on 16 vCPUs (AMD EPYC).", "Our DFT code, PBEsol+U relaxation (24 atoms, 36 k-points, spin-polarised, 6 steps): 12 s on 16 vCPUs (AMD EPYC).", "Our DFT code, PBEsol+U single point with band energies, 2 runs (24 atoms, 189 k-points, spin-polarised): 13 s (bands at 9 k-points) and 25 s (bands at 44 k-points) on 16 vCPUs (AMD EPYC).", "Our DFT code, PBEsol+U DFPT permittivity and Born charges with their ground state (24 atoms, 75 k-points, further k-points of its own for the field's response, spin-polarised): 54 s on 16 vCPUs (AMD EPYC).", "phonopy, phonon spectrum and thermal properties from given force constants (12 atoms): 3 s on 4 vCPUs (AMD EPYC).", "phonopy, phonon density of states from given force constants (12 atoms): 2 s on 4 vCPUs (AMD EPYC).", "phonopy, phonon dispersion from given force constants (12 atoms): 2 s on 4 vCPUs (AMD EPYC).", "Together these used 19 vCPU-hours."]}}